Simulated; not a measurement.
{"formula": "Ba2Au4AlSn3", "space_group": "P-4m2", "property": "orbital make-up of the electronic states", "method": {"name": "r²SCAN, with Löwdin's projections of the states", "program": "our DFT code", "known_error": "In our tests on 61 crystals, our DFT code and VASP agreed within 0.05 eV on a centre and 1 point on a share nine times in ten, but another choice of orbitals often changes a share by 10 to 60% of itself, and typically moves a centre by 0.1 eV, or by 0.3 for an early metal's d and 0.7 for a metal's p."}, "notes": ["Our DFT code projects the states on free atoms' orbitals, made orthogonal by Löwdin's method, and our own script averages over energy, so counts and shares are approximate.", "A shell's centre is the mean energy of the middle 80% of its filled states, over all its element's atoms, and its marks are the means around their 10% and 90% points. Its count includes its share of the bonds, so a formally empty shell has one too.", "Energies are from the Fermi level, and states are counted down to −12 eV, or −17 for Ba 5p, Al 3p, Sn 5s and Sn 5p. A shell may have gaps between its marks, so its centre is a mean and needn't be a level. Weight in a distant band can pull a mark far out, and the centre too.", "Densities of states are of both spins, and are converged to about 5%, except beside narrow peaks and in dips. Those at the Fermi level are averaged over about 0.1 eV, so beside a steep edge they take in its tail.", "The rest of the states lies in shells that aren't named, such as most elements' outer s, or in no orbital, as between the atoms. Most metals' empty p shells aren't projected on, so their neighbours' counts and shares take in part of that weight.", "The empty d shell of Ba is projected on for the shares, and not for the counts.", "The d shell of Ba is wide enough to take in part of the neighbours' states, so its weight at the Fermi level can be too high.", "These states are calculated without spin–orbit coupling, which would split Au 5d, Ba 5p and Sn 5p."], "structure": {"cell": {"a": 4.77, "c": 11.146}, "sites": [["Ba", "2g", 0, 0.5, 0.246], ["Au", "1a", 0, 0, 0], ["Au", "1b", 0.5, 0.5, 0], ["Au", "2g", 0, 0.5, 0.6195], ["Al", "1c", 0.5, 0.5, 0.5], ["Sn", "1d", 0, 0, 0.5], ["Sn", "2g", 0, 0.5, 0.87]], "relaxed_in": "r²SCAN", "starting_structure": "a calculated one from the Alexandria database"}, "values": {"filled_shells": {"Ba 5p": {"electrons_per_atom": 6.0, "centre_eV": -13.58, "lower_mark_eV": -13.7, "upper_mark_eV": -13.0}, "Au 5d": {"electrons_per_atom": 9.7, "centre_eV": -4.92, "lower_mark_eV": -5.8, "upper_mark_eV": -3.7}, "Al 3p": {"electrons_per_atom": 2.4, "centre_eV": -2.9, "lower_mark_eV": -7.8, "upper_mark_eV": -0.3}, "Sn 5s": {"electrons_per_atom": 1.6, "centre_eV": -7.38, "lower_mark_eV": -9.3, "upper_mark_eV": -2.3}, "Sn 5p": {"electrons_per_atom": 3.2, "centre_eV": -2.82, "lower_mark_eV": -6.2, "upper_mark_eV": -0.4}}, "states_at_the_fermi_level_per_eV_per_atom": 0.41, "mean_states_per_eV_per_atom_in_ranges_from_the_fermi_level": {"−1.5 to 0 eV": 0.48, "−0.3 to 0 eV": 0.46, "0 to 0.3 eV": 0.39, "0 to 1.5 eV": 0.33}, "shares_at_the_fermi_level_percent": {"Sn 5p": 37, "Ba 5d": 25, "Al 3p": 12, "Au 5d": 10, "Sn 5s": 4, "the rest": 14}, "states_at_the_fermi_level_per_eV_per_atom_of_its_element": {"Ba 5d": 0.5, "Au 5d": 0.1, "Al 3p": 0.49, "Sn 5s": 0.049, "Sn 5p": 0.5}}, "ground_state": {"method": "r²SCAN", "program": "our DFT code", "energy_above_hull_meV_per_atom": 33, "magnetic_order": "none"}, "notes_on_the_results": {"notes": ["Within 1.5 eV of the Fermi level the density of states, per eV and atom and averaged over about 0.1 eV, is highest (0.56) at −0.90 eV. It stays above half of that from −2.83 to +1.03 eV, which reaches beyond those 1.5 eV. Within 1.5 eV of the Fermi level it is lowest (0.17) at the upper end of that range."]}, "run_times": {"this_property": ["Our DFT code, r²SCAN single point with density of states, 2 runs (10 atoms, 256 k-points, 1,176-point k-mesh for the density of states): 40 s each on 16 vCPUs (AMD EPYC).", "Of these, the runs added for the analysis of the shells (methods run: r²SCAN) used 11 vCPU-minutes.", "Of these, the runs added for the analysis of the Fermi level (methods run: r²SCAN) used 11 vCPU-minutes.", "A calculation may also rest on runs that weren't added for it."]}}